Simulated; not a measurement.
{"formula": "PdPt2B", "space_group": "Pnma", "property": "orbital make-up of the electronic states", "method": {"name": "r²SCAN, with Löwdin's projections of the states", "program": "our DFT code", "known_error": "In our tests on 61 crystals, our DFT code and VASP agreed within 0.05 eV on a centre and 1 point on a share nine times in ten, but another choice of orbitals often changes a share by 10 to 60% of itself, and typically moves a centre by 0.1 eV, or by 0.3 for an early metal's d and 0.7 for a metal's p."}, "notes": ["Our DFT code projects the states on free atoms' orbitals, made orthogonal by Löwdin's method, and our own script averages over energy, so counts and shares are approximate.", "A shell's centre is the mean energy of the middle 80% of its filled states, over all its element's atoms, and its marks are the means around their 10% and 90% points. Its count includes its share of the bonds, so a formally empty shell has one too.", "Energies are from the Fermi level, and states are counted down to −12 eV, or −17 for B 2p. A shell may have gaps between its marks, so its centre is a mean and needn't be a level. Weight in a distant band can pull a mark far out, and the centre too.", "Densities of states are of both spins, and are converged to about 5%, except beside narrow peaks and in dips. Those at the Fermi level are averaged over about 0.1 eV, so beside a steep edge they take in its tail.", "The rest of the states lies in shells that aren't named, such as most elements' outer s, or in no orbital, as between the atoms. Most metals' empty p shells aren't projected on, so their neighbours' counts and shares take in part of that weight.", "These states are calculated without spin–orbit coupling, which would split Pt 5d."], "structure": {"cell": {"a": 5.565, "b": 7.898, "c": 4.802}, "sites": [["Pd", "4c", 0.0329, 0.25, 0.1826], ["Pt", "8d", 0.1812, 0.0715, 0.6929], ["B", "4c", 0.4001, 0.25, 0.9048]], "relaxed_in": "r²SCAN", "starting_structure": "a calculated one from the Open Quantum Materials Database"}, "values": {"filled_shells": {"Pd 4d": {"electrons_per_atom": 9.2, "centre_eV": -2.92, "lower_mark_eV": -5.5, "upper_mark_eV": -1.0}, "Pt 5d": {"electrons_per_atom": 8.9, "centre_eV": -3.65, "lower_mark_eV": -6.4, "upper_mark_eV": -1.0}, "B 2p": {"electrons_per_atom": 2.4, "centre_eV": -5.53, "lower_mark_eV": -7.5, "upper_mark_eV": -2.1}}, "states_at_the_fermi_level_per_eV_per_atom": 0.4, "mean_states_per_eV_per_atom_in_ranges_from_the_fermi_level": {"−1.5 to 0 eV": 0.97, "−0.3 to 0 eV": 0.4, "0 to 0.3 eV": 0.36, "0 to 1.5 eV": 0.3}, "shares_at_the_fermi_level_percent": {"Pt 5d": 48, "Pd 4d": 21, "B 2p": 11, "the rest": 20}, "states_at_the_fermi_level_per_eV_per_atom_of_its_element": {"Pd 4d": 0.34, "Pt 5d": 0.38, "B 2p": 0.18}}, "ground_state": {"method": "r²SCAN", "program": "our DFT code", "energy_above_hull_meV_per_atom": 5, "magnetic_order": "none"}, "notes_on_the_results": {"notes": ["Within 1.5 eV of the Fermi level the density of states, per eV and atom and averaged over about 0.1 eV, is highest (1.57) at −1.30 eV. Within 1.5 eV of the Fermi level it is lowest (0.21) at +1.35 eV."]}, "run_times": {"this_property": ["Our DFT code, r²SCAN single point with density of states (16 atoms, 280 k-points, 1,512-point k-mesh for the density of states): 36 s on 16 vCPUs (AMD EPYC)."]}}